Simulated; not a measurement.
{"formula": "SrBi2Ta2O9", "space_group": "Aea2", "property": "phonon spectrum", "method": {"name": "harmonic phonons by finite displacements in r²SCAN", "program": "Our DFT code for the forces and phonopy 4.13 for the interpolation, with our own scripts for the force constants and sums", "known_error": "In our tests of r²SCAN, 11 of 136 crystals with a measured structure had an imaginary mode, and in 7 crystals whose lowest mode was at 20i to 73i cm⁻¹, VASP's lay within 9 cm⁻¹ of it."}, "notes": ["The force constants are from frozen waves at 6 distinct wavevectors, on a superlattice that is at least 11 Å across.", "The LO–TO splitting is from Born charges and ε∞ found by perturbation theory in our DFT code with r²SCAN.", "The zone's boundary is listed only where a wave doubles the cell.", "The dispersion's lines are in the reciprocal axes of the conventional cell, and run from Γ up to the wave that doubles the primitive cell. A point with * is interpolated, which is least sure for the lowest branches, and can make a real mode imaginary. At ζ = 0 the longitudinal modes have their shift for that direction.", "A negative frequency is an imaginary one.", "Wavevectors q are in the reciprocal axes of the conventional cell. After ≡ comes the shortest equivalent one.", "The vibrations are calculated without spin–orbit coupling, which can shift them with such heavy atoms."], "caution": "Some of these results are doubtful; see the notes after them.", "values": {"has_imaginary_modes": true, "most_imaginary_frequency_cm-1": -66, "most_imaginary_at": "q = (0, 0, 1) ≡ (0, 1, 0)", "highest_frequency_cm-1": 937, "optical_frequencies_at_gamma_cm-1": [-49, 19, 30, 48, 49, 59, 60, 71, 75, 77, 84, 84, 87, 95, 108, 121, 124, 124, 127, 128, 131, 132, 139, 148, 155, 157, 162, 164, 178, 188, 188, 194, 201, 203, 207, 213, 223, 235, 238, 245, 248, 268, 274, 274, 279, 284, 295, 297, 302, 308, 329, 346, 350, 356, 369, 404, 430, 433, 436, 438, 441, 442, 450, 475, 483, 516, 527, 561, 586, 597, 601, 611, 641, 644, 647, 655, 656, 763, 782, 934, 937], "frequencies_at_zone_boundary_cm-1": {"q = (0, 0, 1) ≡ (0, 1, 0)": [-66, 22, 27, 30, 32, 43, 49, 54, 60, 65, 75, 82, 87, 87, 88, 94, 97, 102, 110, 124, 125, 126, 131, 131, 131, 137, 150, 150, 153, 163, 171, 176, 187, 189, 194, 199, 209, 210, 214, 220, 236, 238, 259, 266, 267, 267, 280, 283, 287, 301, 301, 306, 326, 332, 344, 356, 375, 396, 423, 430, 433, 436, 439, 440, 442, 450, 478, 483, 513, 567, 586, 597, 601, 611, 623, 636, 647, 656, 657, 711, 782, 783, 934, 937], "q = (0, 1/2, 1/2)": [36, 36, 48, 48, 72, 72, 81, 81, 97, 97, 101, 101, 103, 103, 112, 112, 124, 124, 129, 129, 139, 139, 146, 146, 150, 150, 166, 166, 171, 171, 182, 182, 189, 189, 196, 196, 207, 207, 224, 224, 228, 228, 255, 255, 258, 258, 284, 284, 319, 319, 334, 334, 371, 371, 383, 383, 385, 385, 392, 392, 414, 414, 456, 456, 463, 463, 469, 469, 521, 521, 565, 565, 623, 623, 634, 634, 663, 663, 665, 665, 880, 880, 887, 887], "q = (1/2, 1/2, 1/2)": [38, 38, 54, 54, 58, 58, 66, 66, 79, 79, 84, 84, 91, 91, 105, 105, 112, 112, 114, 114, 119, 119, 134, 134, 141, 141, 153, 153, 184, 184, 199, 199, 217, 217, 225, 225, 232, 232, 246, 246, 278, 278, 297, 297, 314, 314, 320, 320, 323, 323, 332, 332, 348, 348, 353, 353, 377, 377, 380, 380, 428, 428, 429, 429, 476, 476, 506, 506, 532, 532, 546, 546, 571, 571, 588, 588, 659, 659, 662, 662, 886, 886, 886, 886], "q = (1/2, 0, 1) ≡ (1/2, 1, 0)": [47, 47, 53, 53, 61, 61, 84, 84, 99, 99, 100, 100, 108, 108, 110, 110, 116, 116, 129, 129, 134, 134, 150, 150, 155, 155, 162, 162, 164, 164, 177, 177, 208, 208, 216, 216, 221, 221, 230, 230, 235, 235, 258, 258, 277, 277, 299, 299, 307, 307, 320, 320, 331, 331, 356, 356, 385, 385, 388, 388, 399, 399, 455, 455, 471, 471, 501, 501, 534, 534, 551, 551, 628, 628, 641, 641, 649, 649, 679, 679, 878, 878, 887, 887], "q = (1/2, 0, 0)": [50, 50, 57, 57, 67, 67, 77, 77, 92, 92, 101, 101, 107, 107, 113, 113, 122, 122, 124, 124, 133, 133, 150, 150, 157, 157, 162, 162, 169, 169, 176, 176, 208, 208, 214, 214, 221, 221, 227, 227, 244, 244, 257, 257, 279, 279, 290, 290, 317, 317, 322, 322, 323, 323, 353, 353, 384, 384, 391, 391, 400, 400, 455, 455, 470, 470, 514, 514, 531, 531, 542, 542, 628, 628, 641, 641, 649, 649, 680, 680, 878, 878, 887, 887]}, "dispersion_cm-1": {"(ζ, 0, 0)": {"ζ = 0": [-49, 0, 0, 0, 19, 34, 48, 49, 59, 60, 71, 75, 77, 84, 84, 87, 95, 108, 121, 124, 127, 127, 128, 131, 132, 139, 148, 155, 157, 162, 178, 188, 188, 195, 201, 203, 207, 213, 223, 229, 238, 245, 248, 268, 274, 274, 275, 284, 295, 297, 301, 308, 329, 346, 350, 356, 368, 388, 404, 430, 433, 436, 438, 441, 442, 450, 475, 506, 517, 527, 561, 586, 597, 611, 641, 644, 647, 655, 656, 763, 765, 782, 934, 937], "ζ = 1/4*": [30, 40, 40, 43, 52, 59, 64, 75, 75, 79, 85, 89, 100, 101, 106, 110, 114, 115, 122, 123, 124, 132, 133, 137, 137, 139, 143, 152, 154, 168, 182, 190, 197, 207, 210, 219, 224, 227, 229, 232, 237, 242, 259, 263, 268, 268, 284, 288, 292, 300, 307, 319, 333, 339, 341, 363, 368, 379, 382, 421, 423, 430, 443, 453, 454, 454, 495, 512, 517, 523, 552, 574, 607, 620, 642, 645, 650, 657, 660, 719, 802, 831, 922, 925], "ζ = 1/2": [50, 50, 57, 57, 67, 67, 77, 77, 92, 92, 101, 101, 107, 107, 113, 113, 122, 122, 124, 124, 133, 133, 150, 150, 157, 157, 162, 162, 169, 169, 176, 176, 208, 208, 214, 214, 221, 221, 227, 227, 244, 244, 257, 257, 279, 279, 290, 290, 317, 317, 322, 322, 323, 323, 353, 353, 384, 384, 391, 391, 400, 400, 455, 455, 470, 470, 514, 514, 531, 531, 542, 542, 628, 628, 641, 641, 649, 649, 680, 680, 878, 878, 887, 887]}, "(0, ζ, 0)": {"ζ = 0": [-46, 0, 0, 0, 19, 30, 49, 59, 60, 68, 72, 75, 79, 84, 84, 95, 100, 108, 121, 124, 124, 127, 128, 131, 132, 139, 148, 155, 157, 163, 164, 178, 188, 188, 195, 201, 203, 207, 219, 223, 235, 238, 248, 268, 274, 274, 279, 285, 295, 297, 302, 302, 308, 346, 350, 356, 369, 396, 423, 430, 433, 436, 439, 441, 442, 450, 475, 483, 516, 561, 586, 597, 601, 611, 623, 641, 647, 655, 656, 711, 782, 784, 934, 937], "ζ = 1/2*": [-60, 14, 18, 23, 29, 47, 50, 56, 57, 68, 71, 75, 81, 85, 92, 94, 95, 105, 122, 122, 125, 126, 131, 131, 132, 134, 150, 153, 155, 163, 167, 177, 188, 188, 197, 197, 206, 209, 219, 220, 236, 238, 251, 267, 268, 279, 279, 282, 284, 299, 304, 305, 317, 339, 348, 356, 373, 396, 423, 430, 433, 436, 439, 440, 442, 450, 476, 483, 514, 564, 586, 597, 601, 611, 623, 638, 647, 656, 656, 711, 782, 783, 934, 937], "ζ = 1": [-66, 22, 27, 30, 32, 43, 49, 54, 60, 65, 75, 82, 87, 87, 88, 94, 97, 102, 110, 124, 125, 126, 131, 131, 131, 137, 150, 150, 153, 163, 171, 176, 187, 189, 194, 199, 209, 210, 214, 220, 236, 238, 259, 266, 267, 267, 280, 283, 287, 301, 301, 306, 326, 332, 344, 356, 375, 396, 423, 430, 433, 436, 439, 440, 442, 450, 478, 483, 513, 567, 586, 597, 601, 611, 623, 636, 647, 656, 657, 711, 782, 783, 934, 937]}, "(0, 0, ζ)": {"ζ = 0": [-49, 0, 0, 0, 19, 30, 48, 49, 59, 60, 71, 75, 77, 84, 84, 87, 95, 108, 121, 124, 125, 128, 131, 131, 132, 139, 149, 155, 158, 162, 164, 178, 188, 195, 201, 203, 207, 213, 223, 232, 235, 238, 245, 268, 273, 274, 279, 285, 294, 297, 302, 308, 329, 346, 348, 355, 369, 404, 427, 433, 436, 438, 441, 442, 446, 450, 475, 483, 516, 527, 561, 586, 597, 601, 641, 644, 647, 655, 656, 755, 763, 794, 934, 937], "ζ = 1/2*": [36, 36, 42, 54, 68, 76, 79, 82, 95, 99, 100, 102, 103, 104, 109, 114, 125, 125, 126, 132, 138, 141, 145, 148, 149, 150, 166, 167, 169, 173, 182, 186, 188, 190, 191, 200, 206, 208, 221, 225, 228, 234, 245, 258, 258, 260, 280, 292, 318, 320, 326, 341, 368, 373, 382, 383, 385, 387, 391, 393, 413, 415, 455, 458, 461, 463, 465, 474, 512, 530, 559, 569, 623, 623, 635, 635, 663, 663, 664, 665, 880, 881, 887, 888], "ζ = 1": [-66, 22, 27, 30, 32, 43, 49, 54, 60, 65, 75, 82, 87, 87, 88, 94, 97, 102, 110, 124, 125, 126, 131, 131, 131, 137, 150, 150, 153, 163, 171, 176, 187, 189, 194, 199, 209, 210, 214, 220, 236, 238, 259, 266, 267, 267, 280, 283, 287, 301, 301, 306, 326, 332, 344, 356, 375, 396, 423, 430, 433, 436, 439, 440, 442, 450, 478, 483, 513, 567, 586, 597, 601, 611, 623, 636, 647, 656, 657, 711, 782, 783, 934, 937]}}, "density_of_states": {"bin_width_cm-1": 50, "percent_of_modes": [4, 11, 16, 9, 9, 8, 7, 6, 5, 5, 4, 3, 4, 4, 0, 0, 1, 2, 1], "percent_imaginary": 0.3}, "mean_frequency_cm-1": null, "zero_point_energy_meV_per_atom": null, "vibrational_entropy_J_per_K_mol_atoms": null, "isochoric_heat_capacity_J_per_K_mol_atoms": null}, "structure": {"cell": {"a": 5.554, "b": 25.159, "c": 5.585}, "sites": [["Sr", "4a", 0, 0, 0], ["Bi", "8b", -0.0065, 0.2003, 0.1081], ["Ta", "8b", -0.0004, 0.0833, 0.5016], ["O", "4a", 0, 0, 0.4866], ["O", "8b", -0.0113, 0.158, 0.477], ["O", "8b", 0.2384, 0.076, 0.2304], ["O", "8b", 0.2405, 0.4256, 0.2508], ["O", "8b", 0.2545, 0.2499, 0.8035]], "relaxed_in": "r²SCAN", "starting_structure": "a calculated one from the Open Quantum Materials Database"}, "ground_state": {"method": "r²SCAN", "program": "our DFT code", "energy_above_hull_meV_per_atom": 5, "magnetic_order": "none"}, "notes_on_the_results": {"notes": ["There are imaginary modes at 2 of the 6 wavevectors that were calculated. The lowest calculated mode is 66i cm⁻¹ at the zone-boundary point q = (0, 0, 1) ≡ (0, 1, 0). It has 68% of its kinetic energy on O and 31% on Bi. O moves furthest. So the crystal would distort at 0 K, unless zero-point motion prevents it. Heat can make such a structure stable, which harmonic phonons can't show.", "The optical frequencies at Γ are without the shift of the longitudinal modes, which takes none above the highest.", "The sums over the modes don't count as values, since they need every mode to be real. With every imaginary mode, which is 0.3% of all, taken as a real one of the same size, the sums over the zone give a mean frequency of 311 cm⁻¹, a zero-point energy of 57.8 meV per atom, and at 298 K an entropy of 24.8 and a heat capacity of 20.1 J/(K·mol of atoms).", "The remaining notes are on the crystal's structure and ground state.", "The crystal lies 5 meV per atom above another structure of this formula, a measured one (COD 1525918) in space group Cmc2_1.", "Without spin–orbit coupling, a wide gap in r²SCAN of an oxide of Bi is typically within about 10% of the measured edge of absorption."]}, "run_times": {"this_property": ["Our DFT code, r²SCAN single point (28 atoms, 72 k-points): 73 s on 4 vCPUs (AMD EPYC).", "Our DFT code, r²SCAN single point, 193 runs: from 19 s (28 atoms, 72 k-points) to 1.9 min (56 atoms, 36 k-points) on 16 vCPUs, summing to 3.6 h.", "Our DFT code, r²SCAN DFPT permittivity and Born charges with their ground state (28 atoms, 48 k-points, further k-points of its own for the field's response): 57 s on 16 vCPUs (AMD EPYC).", "phonopy, phonon spectrum and thermal properties from given force constants (28 atoms): 7 s on 4 vCPUs (AMD EPYC).", "phonopy, phonon density of states from given force constants (28 atoms): 3 s on 4 vCPUs (AMD EPYC).", "phonopy, phonon dispersion from given force constants (28 atoms): 2 s on 4 vCPUs (AMD EPYC).", "Together these used 58 vCPU-hours."]}}